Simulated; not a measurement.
{"formula": "AgBiF4", "space_group": "P4/mmm", "property": "point defect", "of": {"defect": "V on Bi's site"}, "method": {"name": "HSE06 supercell at one k-point, with the atoms held where r²SCAN left them after a search in PBEsol, and corrected for its size", "program": "VASP 6.6.1, with our DFT code for the band gap and the permittivities, and pydefect 0.10.1 for the correction", "known_error": "Twelve levels of V to Ni in five semiconductors, none an oxide or halide, lay 0.2 eV too near the valence band on average and up to 0.75."}, "notes": ["Charges from +3 to 0 were calculated, in a supercell of 48 atoms whose images lie 9.8 Å apart. There, at one mean-value k-point, away from Γ, VASP relaxed 19 defect structures with PBEsol, and then, with r²SCAN, the best at each charge that the defect held. A relaxation stops, often at its first step in the second functional, once it is predicted to gain under 4 meV more in the first or 8 meV in the second, and that gain is counted. One that runs out of steps may have up to 50 meV left. The size correction (after Kumagai and Oba) uses a static permittivity of 9 to 75 by axis.", "The remaining notes are on the crystal's structure and ground state.", "r²SCAN puts Cu's and Ag's filled d levels too high, so such a compound's gap is typically 1 to 2 eV too narrow, and can close.", "With spin–orbit coupling a gap in r²SCAN is usually too narrow, so it needn't be nearer the real one than the gap without."], "caution": "Some of these results are doubtful; see the notes after them.", "structure": {"cell": {"a": 3.957, "c": 5.816}, "sites": [["Ag", "1a", 0, 0, 0], ["Bi", "1d", 0.5, 0.5, 0.5], ["F", "4i", 0, 0.5, 0.2734]], "relaxed_in": "r²SCAN", "starting_structure": "a calculated one, made by putting other elements into a structure from the Materials Project or the Crystallography Open Database and relaxing it with the learned potential PET-OMat"}, "values": {"stable_charges": null, "transition_levels": null}, "ground_state": {"method": "r²SCAN", "program": "our DFT code", "energy_above_hull_meV_per_atom": 19, "magnetic_order": "none"}, "notes_on_the_results": {"notes": ["VASP then ran HSE06 on four of the defect's structures and on the perfect cell, with the atoms held. Those are the states that were stable in r²SCAN or might become so, with any other spin that lay lowest in PBEsol but that neither of the two could hold, and the hybrid hasn't tested any other charge. The valence-band top is the perfect cell's highest level, moved by r²SCAN's step from its k-point to the true top, and the gap of 3.8 eV is HSE06's by our DFT code. These values leave out spin–orbit coupling, which narrows the ground state's gap by 0.49 eV.", "Its levels in HSE06 aren't settled, since not every run finished soundly.", "Counting from the valence-band top, the study from r²SCAN's energies, in the same gap, has (+2/+1) at 1.02 eV; (+1/0) at 1.97 eV.", "These further numbers aren't settled. By HSE06's own states, at +2, +1 and 0, (+2/+1) lies 0.02 eV above the valence-band top, and (+1/0) lies 1.61 eV above the valence-band top."]}, "run_times": {"this_property": ["Our DFT code, r²SCAN single point, 2 runs (6 atoms): 4 s (96 k-points) and 6 s (392 k-points) on 4 vCPUs (AMD EPYC).", "Our DFT code, HSE06 single point with band energies (6 atoms, 108 k-points, bands at 2 k-points): 16 s on 16 vCPUs (Intel Xeon).", "Our DFT code, r²SCAN single point with band energies (6 atoms, 216 k-points, bands at 4 k-points): 4 s on 4 vCPUs (AMD EPYC).", "Our DFT code, r²SCAN DFPT Γ-point phonons, permittivity and Born charges with their ground state (6 atoms, 150 k-points, further k-points of its own for the field's response): 51 s on 4 vCPUs (Intel Xeon).", "pydefect, finite-size charge corrections, 17 runs: 1 to 4 s each on 4 vCPUs, summing to 38 s.", "Its runs, timed or not, include those on the perfect crystal, and the semilocal search for the defect's structures."]}}